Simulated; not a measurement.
{"formula": "CuCoF5", "space_group": "Immm", "property": "effective masses", "method": {"name": "r²SCAN+U without spin–orbit coupling or phonons, as the bare bands' conductivity masses, averaged over each edge's carriers at 300 K", "program": "The DFT code and BoltzTraP2 26.3.1"}, "notes": ["A carrier's mass is the harmonic mean over directions.", "The distance to the next band is the least at one k-point, among the states within 0.1 eV of the edge.", "The moments are held in their order, which a real crystal may have lost at 300 K. Another order, even of nearly the same energy, can halve or double a heavy mass.", "Values are capped at 50 mₑ. A heavier mass is only rough, and the interpolation's noise can make it far too light.", "These masses can depend strongly on the U, and with the same U two codes differed by a quarter in one of our tests. Real carriers in such a crystal may hop as small polarons, which are left out.", "The remaining notes are on the crystal's structure and ground state.", "r²SCAN+U can choose the wrong magnetic order, or give one to a crystal that really has none."], "caution": "Some of these results are doubtful; see the notes after them.", "structure": {"cell": {"a": 3.578, "b": 6.28, "c": 7.995}, "sites": [["Cu", "2a", 0, 0, 0], ["Co", "2c", 0.5, 0.5, 0], ["F", "2b", 0, 0.5, 0.5], ["F", "4g", 0, 0.3098, 0], ["F", "4i", 0, 0, 0.279]], "relaxed_in": "r²SCAN+U (U = 2.3 eV on Co)", "starting_structure": "a calculated one from the Alexandria database"}, "values": {"electron_mass_mₑ": "over 50", "electron_masses_by_direction_mₑ": {"along c": "over 50", "along a": "over 50", "along b": "over 50"}, "electron_density_of_states_mass_mₑ": 42, "effective_density_of_conduction_states_at_300_K_per_cm3": 6.8e+21, "distance_to_the_next_conduction_band_of_its_spin_eV": 0.19, "hole_mass_mₑ": 1.7, "hole_masses_by_direction_mₑ": {"along c": 0.59, "along b": 16, "along a": 20}, "hole_density_of_states_mass_mₑ": 6.4, "effective_density_of_valence_states_at_300_K_per_cm3": 4.1e+20, "distance_to_the_next_valence_band_of_its_spin_eV": 0.67}, "ground_state": {"method": "r²SCAN+U", "program": "dft", "energy_above_hull_meV_per_atom": 88, "magnetic_order": "antiferromagnetic"}, "notes_on_the_results": {"notes": ["Electrons: 57 mₑ along c, 1000 along a and 1300 along b, with a harmonic mean of 160. Their density-of-states mass, with all bands and valleys, is 41.8 mₑ. At the edge's own wavevector, the next band of its spin lies 0.21 eV higher. Among the states within 0.1 eV of the edge, that vertical distance falls to about 0.19 eV.", "The gap of these bands, 0.68 eV, is well under HSE06's, 2.69, but HSE06 can overstate the gaps of such compounds, so either may be the nearer.", "The magnetic cell is twice as large as the crystal's primitive cell. That folds the bands, so the next band can be the same one, brought from another wavevector.", "The remaining notes are on the crystal's structure and ground state.", "Another structure of this formula, one built by analogy with a form of AgCoF₅, in space group C2/c, lies 71 meV per atom below the crystal.", "The crystal has moments on Cu, which has no U, and in our tests on such compounds the gap in r²SCAN+U was typically a third of HSE06's."], "on_the_method": {"known_error": "We have no test on magnets or on bands as narrow as its electrons', whose masses depend strongly on the functional and the U, and whose real carriers often hop as small polarons."}}, "run_times": {"this_property": ["r²SCAN+U single point with band energies, 6 runs (14 atoms, 200 k-points, spin-polarised): from 10 s (bands at 1 k-point) to 39 s (bands at 320 k-points) on 16 vCPUs (AMD EPYC), summing to 2.4 min.", "BoltzTraP2, band interpolation and Boltzmann transport (14 atoms, 8 bands, 616 irreducible k-points): 9 s on 4 vCPUs (Intel Xeon).", "Together these used 38 vCPU-minutes."]}}